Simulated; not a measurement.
{"formula": "BaZn2As2", "space_group": "P-3m1", "property": "band gap", "method": {"name": "HSE06, without phonons or spin–orbit coupling, but for the values that name the coupling", "program": "dft", "known_error": "In our tests on 27 semiconductors to which it gave under 1 eV, HSE06 missed the measured gap by 0.2 eV on average."}, "notes": ["In our tests on 16 gaps under 4 eV, HSE06 with the coupling was 0.2 eV narrower than measured on average, and it can be 1 eV narrower in an ionic crystal."], "structure": {"cell": {"a": 4.279, "c": 7.594}, "sites": [["Ba", "1a", 0, 0, 0], ["Zn", "2d", "1/3", "2/3", 0.3753], ["As", "2d", "1/3", "2/3", 0.7156]], "relaxed_in": "r²SCAN", "starting_structure": "a calculated one from the Open Quantum Materials Database"}, "values": {"band_gap_eV": 0.95, "gap_type": "indirect", "valence_top_at": "Γ", "conduction_bottom_at": "A", "least_direct_gap_eV": 1.04, "least_direct_gap_at": "Γ", "band_gap_with_spin_orbit_eV": 0.86}, "measured": ["Measured on BaZn2As2 (tetragonal ThCr2Si2-type (beta), I4/mmm): band gap 0.23 eV (ceramic, four-probe dc conductivity)."], "ground_state": {"method": "r²SCAN", "program": "dft", "energy_above_hull_meV_per_atom": 39, "band_gap_eV": 0.54, "magnetic_order": "none"}, "notes_on_the_results": {"notes": ["The gap with spin–orbit coupling is HSE06's, less the 0.09 eV that the coupling takes from the gap in r²SCAN on this structure.", "The remaining notes are on the crystal's structure and ground state.", "The crystal lies 39 meV per atom above another structure of this formula, a measured one (COD 7221354) in space group Pnma."]}, "run_times": {"this_property": ["HSE06 single point with band energies (5 atoms, 196 k-points, bands at 2 k-points): 20 s on 16 vCPUs (AMD EPYC).", "r²SCAN+SOC single point with band energies (5 atoms, 196 k-points, with a search for the band edges over many further k-points): 7 s on 16 vCPUs (AMD EPYC).", "Together these used 7.2 vCPU-minutes.", "Of these, the runs added for a study of the band edges with spin–orbit coupling (methods run: r²SCAN+SOC) used 1.9 vCPU-minutes.", "A calculation may also rest on runs that weren't added for it."]}}